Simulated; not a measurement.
{"formula": "Ba2SiO4", "space_group": "Pnma", "property": "point defect", "of": {"defect": "La on Ba's site", "site": ["Ba", "4c", 0.0086, 0.25, 0.1943]}, "method": {"name": "HSE06 supercell at one k-point, with the atoms relaxed from where r²SCAN left them after a search in PBEsol, and corrected for its size, with r²SCAN's changes of energy in a larger supercell of 112 atoms", "program": "VASP 6.6.1, with our DFT code for the band gap and the permittivities, and pydefect 0.10.1 for the correction", "known_error": "Twenty donors' levels were 0.13 eV from measured ones on average, but the eight deeper than 0.1 eV were 0.3 off and the worst 1.2; those tests had no larger supercell and no relaxation in the hybrid."}, "notes": ["Where La has a partly filled d or f shell, its levels are less sure, since its starting structures and spins come from semilocal functionals, and a hybrid too can misplace such a shell.", "The remaining notes are on the crystal's structure and ground state.", "The gap in r²SCAN is typically 20 to 30% too narrow, by our tests."], "caution": "Some of these results are doubtful; see the notes after them.", "structure": {"cell": {"a": 7.521, "b": 5.802, "c": 10.257}, "sites": [["Ba", "4c", 0.0086, 0.25, 0.1943], ["Ba", "4c", 0.3389, 0.25, 0.9155], ["Si", "4c", 0.272, 0.25, 0.5794], ["O", "4c", 0.1941, 0.25, 0.4291], ["O", "4c", 0.4885, 0.25, 0.584], ["O", "8d", 0.1929, 0.0189, 0.6498]], "relaxed_in": "r²SCAN", "starting_structure": "a calculated one from the Materials Project"}, "values": {"host_band_gap_eV": 6.42, "stable_charges": null, "transition_levels": [{"charges": "+1/0", "above_valence_band_eV": null, "below_conduction_band_eV": null}, {"charges": "0/-1", "above_valence_band_eV": null, "below_conduction_band_eV": null}, {"charges": "-1/-2", "above_valence_band_eV": null, "below_conduction_band_eV": null}, {"charges": "-2/-3", "above_valence_band_eV": null, "below_conduction_band_eV": null}]}, "ground_state": {"method": "r²SCAN", "program": "our DFT code", "energy_above_hull_meV_per_atom": 0, "magnetic_order": "none"}, "notes_on_the_results": {"notes": ["Charges from +1 to −3 were calculated, in a supercell of 56 atoms whose images lie 9.5 Å apart. There, at one mean-value k-point, away from Γ, VASP relaxed 75 defect structures with PBEsol, and then, with r²SCAN, the best at each charge that the defect held. A relaxation stops, often at its first step in the second functional, once it is predicted to gain under 4 meV more in the first or 8 meV in the second, and that gain is counted. One that runs out of steps may have up to 50 meV left. The size correction (after Kumagai and Oba) uses a static permittivity of 12.5 to 18.2 by axis. Each of two sites of Ba had its own search through the charges. The numbers here are for the site Ba1, on which the defect costs least in r²SCAN, to within 0.05 eV, at a charge of 0.", "VASP then relaxed the perfect cell and six of the defect's structures in HSE06, on the same lattice. The perfect cell's atoms moved by up to 0.02 Å, which gained 0.01 eV, and the defect's structures were given the same moves beforehand. The valence-band top is the perfect cell's highest level, moved by r²SCAN's step from its k-point to the true top, and the gap of 6.4 eV is HSE06's by our DFT code.", "The study in r²SCAN has these doubts. At a charge of 0 the electron settles on La, whose empty 4f levels r²SCAN puts too low, so that charge's energy and levels aren't settled. The hybrid started only from its structures, so a level beside a charge of 0 isn't settled here either.", "With r²SCAN, VASP also relaxed the states that are stable or nearly so in a larger supercell, of 112 atoms whose images lie 12.7 Å apart, and corrected them likewise. That changed their energies by −0.03 eV at +1, 0.00 eV at 0, +0.03 eV at −2 and −0.03 eV at −3. HSE06 wasn't run in that cell, and its energies at those charges are given the same changes.", "As the Fermi level rises through the gap, the defect's charge seems to go from +1 to 0, then −1, then −2, then −3. (+1/0) isn't settled: at a charge of 0, the study in r²SCAN, with self-interaction taken out, traps its electron, and the hybrid binds it less than that study does, and by under 0.6 eV if at all, starting from a structure from that study. Whatever that state's energy, the charges +1 and −1 cross 5.95 eV above the valence-band top and 0.47 eV below the conduction-band bottom, so the donor level is at least that deep. (0/−1) isn't settled: at a charge of 0, the study in r²SCAN, with self-interaction taken out, traps its electron, and the hybrid binds it less than that study does, and by under 0.6 eV if at all, starting from a structure from that study. The charge of −1 may not be stable at all, since the state at a charge of 0 may lie lower. (−1/−2) isn't settled, and came out 6.04 eV above the valence-band top and 0.39 eV below the conduction-band bottom. (−2/−3) isn't settled, and came out 6.09 eV above the valence-band top and 0.33 eV below the conduction-band bottom.", "Counting from the valence-band top, the study from r²SCAN's energies, in the same gap, has (+1/0) at 4.83 eV. That study's energy at a charge of 0 isn't plain r²SCAN's, whose self-interaction tends to spread a carrier. The trapped electron's energy is taken from its orbital, as calculated in the same structure without that carrier. Not all of that study's levels are settled.", "At a charge of +1, it has 8 O at 2.48 to 2.97 Å, where Ba had 9 O at 2.67 to 3.12 Å (of which 1 O is now 3.39 Å away). At a charge of −1, it has 7 O at 2.41 to 3.28 Å, where Ba had 9 O at 2.67 to 3.12 Å (of which 2 O are now 3.41 to 4.11 Å away), and one O atom has moved 1.2 Å away from the defect's site. At a charge of −2, with one unpaired electron and 46% of the atoms' spin on one La and one Ba, it has 6 O at 2.43 to 2.85 Å, where Ba had 9 O at 2.67 to 3.12 Å (of which 3 O are now 3.38 to 4.11 Å away), and one O atom has moved 1.3 Å away from the defect's site. At a charge of −3, it has 6 O at 2.47 to 2.90 Å and 1 Si at 2.97 Å, where Ba had 9 O at 2.67 to 3.12 Å (of which 3 O are now 3.41 to 4.09 Å away), and one O atom has moved 1.3 Å away from the defect's site.", "The defect's own relaxation in HSE06 gained 0.02 eV at +1, 0.03 eV at −1, 0.03 eV at −2 and 0.04 eV at −3. With self-interaction taken out, the study in r²SCAN traps an electron 1.59 eV from the conduction-band bottom, at a charge of 0. Methods can differ by half an eV or more on such a carrier, even on one structure.", "The following capture's numbers are only for information, and aren't settled, since its level isn't. At a charge of −2 the defect can capture a hole from the valence-band top, which frees 6.04 eV. The atoms then move, by 3.1 amu^½ Å in mass-weighted distance, and give 0.86 eV to phonons, so the emission peaks at 5.17 eV. Of that relaxation, 0.42 eV is the correction for the cell's size, mostly for the ions' polarisation beyond it. The motion and its forces are only those within the cell. By the forces that set off that motion, the phonons' mean energy is 53 meV, and so the Huang–Rhys factor is 16. That makes the band 0.50 eV wide at half its height in the cold, and 0.57 eV at 300 K. The two states' parabolas cross 7.8 eV up, which is the classical barrier to capture without light. Any error in HSE06's gap passes into these energies.", "The levels on the other site are only for information, and are from r²SCAN's energies in the first supercell, counted from HSE06's valence-band top. On Ba2 it costs 0.99 eV more in mid-gap, and has (+1/0) at 5.59 eV; (0/−1) at 5.86 eV; (−1/−2) at 6.36 eV.", "These further numbers aren't settled. A state at a charge of 0 isn't counted, since a carrier is bound less than in r²SCAN with its self-interaction taken out. If it is counted, then by HSE06's own states, at +1, 0, −1, −2 and −3, (+1/0) lies 0.50 eV below the conduction-band bottom, and (0/−1) lies 0.44 eV below the conduction-band bottom.", "This La has its usual valence at a charge of +1, so at −2 and −3 the last electrons may be trapped on the host's atoms beside it. Only the nearest neighbours are listed, so longer bonds may be left out. An element's sites are numbered in the order in which the structure lists them.", "No starting structure put a second electron into the first one's distortion, so a state with two may lie lower than any here, which would deepen its level or add one.", "HSE06 often makes so wide a gap too narrow, by a few tenths of an eV or, in the widest, by over 2 eV, so levels may lie further from one edge or both than is given, and one just inside the true gap may be missed."]}, "run_times": {"this_property": ["Our DFT code, r²SCAN single point (28 atoms, 24 k-points): 45 s on 4 vCPUs (AMD EPYC 7571).", "Our DFT code, HSE06 single point with band energies (28 atoms, 18 k-points, bands at 7 k-points): 2.0 min on 16 vCPUs (AMD EPYC 9R45).", "Our DFT code, r²SCAN single point with band energies (28 atoms, 54 k-points, bands at 4 k-points): 20 s on 4 vCPUs (Intel Xeon 6975P-C).", "Our DFT code, r²SCAN DFPT Γ-point phonons, permittivity and Born charges with their ground state (28 atoms, 24 k-points, further k-points of its own for the field's response): 4.1 min on 4 vCPUs (Intel Xeon 6975P-C).", "pydefect, finite-size charge corrections, 95 runs: 2 to 4 s each on 4 vCPUs, summing to 4.0 min.", "Its runs, timed or not, include those on the perfect crystal, and the semilocal search for the defect's structures."]}}